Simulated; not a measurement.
{"formula": "TiFe2Pt", "space_group": "P4/mmm", "property": "electric field gradients and quadrupole couplings", "method": {"name": "r²SCAN", "program": "dft", "known_error": "These runs use the DFT code's usual PAW data, as the ground state did."}, "notes": ["The gradients are for atoms at rest. Vzz is the tensor's principal value of largest size. A coupling is the size of eQVzz/h, for the isotope's tabulated quadrupole moment Q (Stone, IAEA, INDC(NDS)-0833, 2021).", "Spin–orbit coupling is left out, which can move the gradients at and beside Pt. In our tests it moved some heavy elements' by next to nothing, and Bi's in Bi₂Se₃ by over half.", "We haven't compared a gradient at Pt with measurement, so the known error doesn't cover it.", "The gradients are those of the magnetic state, whose order, uneven filling of the orbitals or slight distortion can give a site a gradient or an asymmetry that the structure's symmetry forbids. Where it makes a site's atoms differ, the largest is given. An NQR line leaves out the hyperfine field of that order, which would split it.", "The remaining notes are on the crystal's structure and ground state.", "r²SCAN puts the magnetic metals Cr, Fe and Co too low in energy beside many of their compounds, so one that has been made can seem unstable, most of all where that element is among its competing phases.", "r²SCAN can give a metal moments that are too large, or that the real one lacks, and can choose the wrong order."], "caution": "Some of these results are doubtful; see the notes after them.", "structure": {"cell": {"a": 3.794, "c": 3.767}, "sites": [["Ti", "1a", 0, 0, 0], ["Fe", "2e", 0, 0.5, 0.5], ["Pt", "1c", 0.5, 0.5, 0]], "relaxed_in": "r²SCAN", "starting_structure": "a calculated one from the Alexandria database"}, "values": {"sites": {"Ti": {"Vzz_1e21_V_per_m2": 0.43, "asymmetry": 0.0, "isotope": "49Ti", "quadrupole_coupling_size_MHz": 2.56, "highest_NQR_line_MHz": 0.548}, "Fe": {"Vzz_1e21_V_per_m2": 3.13, "asymmetry": 0.95}, "Pt": {"Vzz_1e21_V_per_m2": -8.27, "asymmetry": 0.0, "Vzz_axis": "along c"}}}, "ground_state": {"method": "r²SCAN", "program": "dft", "energy_above_hull_meV_per_atom": 80, "magnetic_order": "ferrimagnetic"}, "notes_on_the_results": {"notes": ["By Löwdin's projections in the DFT code, Pt's d orbitals hold 8.98 electrons, and dxy + dx²−y² − (dxz + dyz)/2 − dz² is −0.02, with z along the axis of Vzz. These counts move charge from anions to cations, so they compare only between sites with like neighbours, and to about 0.03 electron. A positive imbalance makes Vzz more positive, but uneven p orbitals, which aren't counted, often outweigh it.", "The gradient at Pt is what is left of large parts that cancel.", "At Ti and Fe, a coarser mesh of k-points may change the gradient by up to a quarter, or by 0.04 × 10²¹ V/m² where it is small.", "Where the asymmetry is near 1, Vzz's sign and axis say little."]}, "run_times": {"this_property": ["r²SCAN single point with electric field gradients (4 atoms, 18,000 k-points, spin-polarised): 1.9 min on 16 vCPUs (Intel Xeon).", "r²SCAN single point with electric field gradients on a coarser k-mesh as a check (4 atoms, 6,750 k-points, spin-polarised): 2.1 min on 4 vCPUs (Intel Xeon).", "r²SCAN single point (4 atoms, 3,920 k-points, spin-polarised): 89 s on 4 vCPUs (AMD EPYC).", "Together these used 45 vCPU-minutes."]}}